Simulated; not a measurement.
{"formula": "Ba2Si", "space_group": "P-62m", "property": "plasma frequency and Fermi velocity", "method": {"name": "r²SCAN", "program": "The DFT code and BoltzTraP2 26.3.1", "known_error": "In our tests on 28 metals, its plasma frequencies missed the measured ones by 13% in the median and were mostly too high, most of all in the magnets Fe and FeSn, at 1.7 and 2.6 times the measured."}, "caution": "Some of these results are doubtful; see the notes after them.", "structure": {"cell": {"a": 8.743, "c": 5.197}, "sites": [["Ba", "3f", 0.4089, 0, 0], ["Ba", "3g", 0.7378, 0, 0.5], ["Si", "1a", 0, 0, 0], ["Si", "2d", "1/3", "2/3", 0.5]], "relaxed_in": "r²SCAN", "starting_structure": "a calculated one from the Alexandria database"}, "values": {"plasma_frequency_eV": null, "rms_fermi_velocity_1e5_m_per_s": null, "resistivity_times_mean_free_path_1e-16_ohm_m2": null}, "ground_state": {"method": "r²SCAN", "program": "dft", "energy_above_hull_meV_per_atom": 34, "magnetic_order": "none"}, "notes_on_the_results": {"notes": ["BoltzTraP2 interpolated the bands from 16881 irreducible k-points. The sums over the Fermi surface are at 300 K, without spin–orbit coupling. The plasma frequency is Drude's, unscreened. All electrons are taken to have one mean free path λ, which isn't calculated. Correlations that make electrons heavier are left out. The figures below failed a check, so they are only a guide, and aren't given as values.", "The plasma frequency is 0.30 eV in the ab plane and 0.48 along c, with a root mean square of 0.37. The root-mean-square velocity is 4.03 × 10⁵ m/s. On their own k-mesh, these sums have 0.012 states per eV and atom at the Fermi level.", "The resistivity times λ is 2100 × 10⁻¹⁶ Ω m² in the ab plane and 898 along c, with a harmonic mean of 1500. A product of over 999 isn't given as a value, since it is only rough, and the k-mesh's noise can make it far too low.", "With under 0.02 states per eV and atom at the Fermi level the sums are unsure, since the k-meshes may miss or misjudge such small pockets of carriers. The valence and conduction bands overlap by next to nothing, if at all, so the number of carriers depends strongly on the temperature.", "The remaining notes are on the crystal's structure and ground state.", "The crystal lies 34 meV per atom above another structure of this formula, one from the Materials Project in space group Pnma.", "The ground state's bands, in r²SCAN, touch or overlap only slightly, and that functional can close a real gap."]}, "run_times": {"this_property": ["r²SCAN single point with band energies (9 atoms, 96 k-points, bands at 30 k-points): 26 s on 4 vCPUs (Intel Xeon).", "r²SCAN single point with band energies, 22 runs (9 atoms, 96 k-points): from 14 s (bands at 70 k-points) to 4.2 min (bands at 2,412 k-points) on 16 vCPUs (Intel Xeon), summing to 30 min.", "BoltzTraP2, band interpolation and Boltzmann transport, 6 runs (9 atoms, 6 bands): from 2 s (30 irreducible k-points) to 59 s (2,340 irreducible k-points) on 4 vCPUs (Intel Xeon), summing to 78 s.", "BoltzTraP2, band interpolation and Boltzmann transport, 2 runs (9 atoms, 6 bands): 5.4 min (6,084 irreducible k-points) and 44 min (16,881 irreducible k-points) on 32 vCPUs (AMD EPYC).", "Together these used 35 vCPU-hours."]}}